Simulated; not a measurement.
{"formula": "Ca3Au5Ga6", "space_group": "Pmmn", "property": "electric field gradients and quadrupole couplings", "method": {"name": "r²SCAN", "program": "dft", "known_error": "In our tests on 74 crystals, 83 quadrupole couplings of various elements lay typically 10% from the measured ones, and within 25% four times in five, though small ones can be far off."}, "notes": ["Spin–orbit coupling is left out, which can move the gradients at and beside Au. In our tests it moved some heavy elements' by next to nothing, and Bi's in Bi₂Se₃ by over half."], "caution": "Some of these results are doubtful; see the notes after them.", "structure": {"origin_choice": 2, "cell": {"a": 4.351, "b": 12.932, "c": 9.704}, "sites": [["Ca", "2a", 0.25, 0.25, 0.2468], ["Ca", "4e", 0.25, 0.5552, 0.2523], ["Au", "2a", 0.25, 0.25, 0.7033], ["Au", "4e", 0.25, 0.1308, 0.9668], ["Au", "4e", 0.25, 0.5931, 0.6352], ["Ga", "2b", 0.25, 0.75, 0.0673], ["Ga", "2b", 0.25, 0.75, 0.4636], ["Ga", "4e", 0.25, 0.0972, 0.5157], ["Ga", "4e", 0.25, 0.5723, 0.9042]], "relaxed_in": "r²SCAN", "starting_structure": "a calculated one from the Alexandria database"}, "values": {"sites": null}, "ground_state": {"method": "r²SCAN", "program": "dft", "energy_above_hull_meV_per_atom": 6, "magnetic_order": "none"}, "notes_on_the_results": {"notes": ["The gradients are for atoms at rest. Vzz is the tensor's principal value of largest size, in 10²¹ V/m², and η its asymmetry. C_Q is the size of eQVzz/h, for ¹⁹⁷Au, which has spin 3/2 and Q = +547 mb (Stone, IAEA, INDC(NDS)-0833, 2021). A site's number counts its element's sites in the structure's order. None is given as a value, since a gradient at Au didn't settle.", "The gradient at Au1 didn't settle, since its Vzz of about +4.19 changes by 1.44 on a coarser mesh of k-points.", "At Au2, Vzz = −13.6 along a and η = 0.89, so ¹⁹⁷Au has C_Q = 181 MHz and its NQR line at 102 MHz. A coarser mesh of k-points changes it by 8%.", "At Au3, Vzz = +11.1 towards a neighbouring Ga and η = 0.38, so ¹⁹⁷Au has C_Q = 147 MHz and its NQR line at 75.1 MHz. A coarser mesh of k-points changes it by 15%.", "By Löwdin's projections, Au2's d orbitals hold 9.57 electrons, and dxy + dx²−y² − (dxz + dyz)/2 − dz² is +0.04, with z along the axis of Vzz; Au3's d orbitals hold 9.56 electrons, and dxy + dx²−y² − (dxz + dyz)/2 − dz² is −0.02, with z along the axis of Vzz. These counts move charge from anions to cations, so they compare only between sites with like neighbours, and to about 0.03 electron. A positive imbalance makes Vzz more positive, but uneven p orbitals, which aren't counted, often outweigh it.", "Vzz at other sites: Ca1 +1.06, Ca2 +2.31, Ga1 +7.55, Ga2 +2.94 (with η = 0.81, so of unsure sign), Ga3 −4.94 (with η = 0.88, so of unsure sign), Ga4 +3.06.", "At another element's site that isn't called unsure, a coarser mesh of k-points may change the gradient by up to a quarter, or by 0.04 × 10²¹ V/m² where it is small."]}, "run_times": {"this_property": ["r²SCAN single point with electric field gradients, 2 runs (28 atoms, 800 eV cutoff): 1.8 min (120 k-points) and 3.3 min (192 k-points) on 16 vCPUs (Intel Xeon).", "r²SCAN single point (28 atoms, 162 k-points): 70 s on 16 vCPUs (Intel Xeon).", "Together these used 1.7 vCPU-hours."]}}